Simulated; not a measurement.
{"formula": "ZrTi2N4", "space_group": "Cmcm", "property": "pair of antisites", "of": {"defect": "Ti and Zr on each other's sites", "charge": 0}, "method": {"name": "r²SCAN supercell, relaxed in a fixed cell", "program": "dft", "known_error": "It wasn't checked against measurement; in our tests larger cells changed it by up to 0.52 eV, and may change it by more where the two atoms aren't neighbours or leave their sites."}, "notes": ["Two nearby atoms of unlike elements, from among Ti and Zr, were exchanged in a supercell of 98 atoms that repeats every 9.8 Å, and all atoms were relaxed in the fixed cell."], "caution": "The crystal's structure or ground state is in some doubt; see the notes after the results.", "values": {"energy_to_exchange_two_nearby_atoms_eV": 1.19}, "structure": {"cell": {"a": 2.979, "b": 9.775, "c": 9.973}, "sites": [["Zr", "4c", 0, 0.1143, 0.25], ["Ti", "8f", 0, 0.3679, 0.0696], ["N", "4a", 0, 0, 0], ["N", "4c", 0, 0.4573, 0.25], ["N", "8f", 0, 0.2681, 0.6177]], "relaxed_in": "r²SCAN", "starting_structure": "a calculated one from the Alexandria database"}, "ground_state": {"method": "r²SCAN", "program": "dft", "energy_above_hull_meV_per_atom": 12, "magnetic_order": "none"}, "notes_on_the_results": {"notes": ["The cheapest pair is Ti–Zr (3.35 Å), whose exchange takes 1.19 eV.", "The mean distance to the atoms that were nearest to each site goes from 2.07 to 2.16 Å with Zr on Ti's site (6 N) and from 2.25 to 2.16 Å with Ti on Zr's site (6 N, which end at 1.97 to 2.27 Å).", "A learned potential (PET-OMat) gave DFT its first guesses, and found no other low minimum by pushing the atoms around this pair, leaving aside any in which it goes back. Also relaxed: Ti–Zr (3.06 Å), 0.05 eV higher; Ti–Zr (3.52 Å), 0.10 eV higher.", "The remaining notes are on the crystal's structure and ground state.", "The ground state's bands, in r²SCAN, touch or overlap only slightly, and that functional can close a real gap."]}, "run_times": {"this_property": ["The learned potential PET-OMat, relaxations of a supercell with an antisite pair (98 atoms, 3 defect positions): 44 s on 16 vCPUs (AMD EPYC).", "r²SCAN relaxation in a fixed cell, 4 runs (98 atoms, 3×3×3 k-mesh): from 2.5 min (5 steps) to 3.2 min (4 steps) on 16 vCPUs (Intel Xeon), summing to 12 min.", "r²SCAN single point, 9 runs (98 atoms): from 2.7 min (3×3×3 k-mesh, spin-polarised) to 11 min (144 k-points) on 16 vCPUs (Intel Xeon), summing to 52 min.", "r²SCAN single point, 2 runs (14 atoms): 76 s (189 k-points) and 95 s (1,008 k-points) on 4 vCPUs.", "Together these used 17 vCPU-hours.", "Its runs, timed or not, include those on the perfect crystal."]}}